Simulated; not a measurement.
{"formula": "Ag3TaTe4", "space_group": "P-43m", "property": "effective masses", "method": {"name": "r²SCAN+rVV10 without spin–orbit coupling or phonons, as the bare bands' conductivity masses, averaged over each edge's carriers at 300 K", "program": "The DFT code and BoltzTraP2 26.3.1", "known_error": "In our tests against HSE06 with spin–orbit coupling, r²SCAN's mean masses were 8% off for the electrons of 12 semiconductors and 13% off for the holes of nine, which were mostly too light."}, "notes": ["The distance to the next band is the least at one k-point, among the states within 0.1 eV of the edge.", "Spin–orbit coupling on its heavy atoms can change the masses markedly.", "Spin–orbit coupling splits a degenerate valence top, and in our tests on nine cubic crystals made the holes' density-of-states mass 1.8 times lighter.", "The remaining notes are on the crystal's structure and ground state.", "r²SCAN+rVV10 puts Cu's and Ag's filled d levels too high, so such a compound's gap is typically 0.6 to 1.1 eV too narrow, and can close.", "With spin–orbit coupling a gap in r²SCAN+rVV10 is usually too narrow, so it needn't be nearer the real one than the gap without."], "values": {"electron_mass_mₑ": 1.1, "electron_density_of_states_mass_mₑ": 2.4, "effective_density_of_conduction_states_at_300_K_per_cm3": 9.1e+19, "conduction_bottom_at": "X", "distance_to_the_next_conduction_band_eV": 0.35, "hole_mass_mₑ": 0.58, "hole_density_of_states_mass_mₑ": 1.4, "effective_density_of_valence_states_at_300_K_per_cm3": 4.2e+19, "valence_top_at": "R", "distance_to_the_next_valence_band_eV": 0.0}, "structure": {"cell": {"a": 6.352}, "sites": [["Ag", "3c", 0, 0.5, 0.5], ["Ta", "1b", 0.5, 0.5, 0.5], ["Te", "4e", 0.2548, 0.2548, 0.2548]], "relaxed_in": "r²SCAN+rVV10", "starting_structure": "a calculated one, made by putting other elements into a structure from the Materials Project or the Crystallography Open Database and relaxing it with the learned potential PET-OMat"}, "ground_state": {"method": "r²SCAN+rVV10", "program": "dft", "energy_above_hull_meV_per_atom": 0, "magnetic_order": "none"}, "notes_on_the_results": {"notes": ["Three bands meet at the valence top.", "The remaining notes are on the crystal's structure and ground state.", "The crystal's relaxation began in space group Cmm2 with 8 atoms in the primitive cell, and ended within 0.03 Å of the higher symmetry of space group P-43m."]}, "run_times": {"this_property": ["r²SCAN+rVV10 single point with band energies (8 atoms, 32 k-points, bands at 45 k-points): 27 s on 4 vCPUs (AMD EPYC).", "r²SCAN+rVV10 single point with band energies, 5 runs (8 atoms, 32 k-points): from 11 s (bands at 212 k-points) to 27 s (bands at 320 k-points) on 16 vCPUs (AMD EPYC), summing to 1.7 min.", "BoltzTraP2, band interpolation and Boltzmann transport (8 atoms, 6 bands, 736 irreducible k-points): 17 s on 4 vCPUs (AMD EPYC).", "Together these used 30 vCPU-minutes."]}}